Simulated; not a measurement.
{"formula": "SrNi6Al12", "space_group": "R-3m", "property": "relaxed structure and formation energy", "method": {"name": "r²SCAN", "program": "dft", "known_error": "On alloys and other crystals with few anions or none in our tests, it missed measured formation enthalpies by 0.05 eV per atom and volumes by 1.5% on average. Its competing phases and elements may have used any of our builds. Put on one zero, their energies agreed within 0.13 meV per atom in nine of ten, but about one magnetic run in fifty ended in another state."}, "notes": ["A learned potential took the relaxation's first steps, and DFT finished it. No distortion of lower symmetry was looked for, except any that an order of spins or orbitals brings, so the crystal may be unstable against one.", "The hull is built from a list of measured and predicted phases of these elements, in the same method. Most of those were relaxed by a learned potential and then loosely by DFT, which in a few left the potential's cell as it was.", "In our tests the cohesive energies of 22 transition metals missed by 0.4 eV per atom on average, and a compound carries its elements' errors in proportion.", "The states at the Fermi level are averaged over about 0.1 eV.", "A label such as Al1 counts that element's sites, in the structure's order.", "The formation energy is relative to fcc Sr (ferromagnetic in r²SCAN, unlike the real metal; the moments lower that metal by about 8 meV per Sr atom), ferromagnetic fcc Ni and fcc Al.", "Our list of phases has no other structure of this formula, so none was compared."], "values": {"formation_energy_eV_per_atom": -0.463, "energy_above_hull_meV_per_atom": 100, "cohesive_energy_eV_per_atom": 4.3, "band_gap_eV": 0.0, "states_at_fermi_level_per_eV_per_atom": 0.29, "unenhanced_sommerfeld_coefficient_mJ_per_K2_per_mol_of_atoms": 0.68, "density_g_per_cm3": 4.37, "volume_Å3_per_atom": 15.26, "magnetic_order": "none", "dimensions_of_bonding": 3, "is_polar": false, "nearest_neighbours_Å": {"Ni–Al": 2.35, "Sr–Al": 3.28}, "neighbours": {"Sr": "18 Al (6 at 3.28 and 12 at 3.70 Å) and 6 Ni at 3.71 Å", "Ni": "8 Al (7 at 2.35 to 2.47 and 1 at 2.94 Å), 2 Ni at 3.08 Å and 1 Sr at 3.71 Å", "Al1": "4 Ni (2 at 2.40 and 2 at 2.47 Å), 7 Al at 2.66 to 3.13 Å and 2 Sr at 3.70 Å", "Al2": "4 Ni (1 at 2.35, 2 at 2.42 and 1 at 2.94 Å), 9 Al at 2.72 to 3.22 Å and 1 Sr at 3.28 Å"}, "lowest_mixture_of_other_formulas": [{"formula": "Ni2Al3", "space_group": "P-3m1", "share_of_atoms": 0.789, "formation_energy_eV_per_atom": -0.64, "structure_is_from": "the Materials Project"}, {"formula": "SrAl4", "space_group": "I4/mmm", "share_of_atoms": 0.132, "formation_energy_eV_per_atom": -0.26, "structure_is_from": "the Materials Project"}, {"formula": "SrAl2", "space_group": "Imma", "share_of_atoms": 0.079, "formation_energy_eV_per_atom": -0.3, "structure_is_from": "the Materials Project"}], "energy_above_that_mixture_meV_per_atom": 100}, "structure": {"cell": {"a": 10.957, "c": 8.365}, "sites": [["Sr", "3a", 0, 0, 0], ["Ni", "18h", 0.1407, 0.8593, 0.5914], ["Al", "18g", 0.3786, 0, 0.5], ["Al", "18h", 0.0889, 0.9111, 0.3358]], "relaxed_in": "r²SCAN", "before_relaxation": {"source": "a calculated one from the Alexandria database", "space_group": "R-3m", "cell": {"a": 11.033, "c": 8.443}, "sites": [["Sr", "3a", 0, 0, 0], ["Ni", "18h", 0.1417, 0.8583, 0.5892], ["Al", "18g", 0.3799, 0, 0.5], ["Al", "18h", 0.0876, 0.9124, 0.3346]]}}, "notes_on_the_results": {"notes": ["No lower state came from starting with parallel spins."]}, "run_times": {"relaxation_and_ground_state": ["The learned potential PET-OMat, first guess at the structure, which DFT may not use (19 atoms): 7 s on 4 vCPUs (AMD EPYC).", "r²SCAN single point, 2 runs (19 atoms): 13 s (5×5×5 k-mesh, light settings) and 45 s (54 k-points, spin-polarised) on 4 vCPUs (Intel Xeon).", "r²SCAN single point, 3 runs (19 atoms): from 5 s (7×7×7 k-mesh) to 9 s (5×5×5 k-mesh, spin-polarised, light settings) on 16 vCPUs (AMD EPYC), summing to 19 s.", "r²SCAN relaxation (19 atoms, 175 k-points, 5 steps): 14 s on 16 vCPUs (Intel Xeon).", "r²SCAN single point with band energies (19 atoms, 176 k-points, bands at 94 k-points): 14 s on 16 vCPUs (Intel Xeon).", "Together these used 17 vCPU-minutes."]}}